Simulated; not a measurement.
{"formula": "TiV5Mo6", "space_group": "Immm", "property": "optical response and colour of a metal", "method": {"name": "r²SCAN", "program": "dft", "known_error": "In our tests on 21 metals, its reflectance near 633 nm missed the measured one by 4 percentage points in the median, but by 19 to 28 in copper, TiN and AuAl₂, and in an earlier test by 38 in VN."}, "notes": ["The spectrum is that of independent particles, without local fields or spin–orbit coupling. The free electrons' damping isn't calculated, but taken as 0.1 eV. The transitions between bands are smeared by 0.1 eV, and their lifetimes, which would smooth peaks and dips, are left out.", "A reflectance is a flat surface's at normal incidence, and the colour is that of its mirror reflection in daylight. They and ε are means over polarisations. The film is free-standing and has that mean ε, and the sunlight is AM1.5G. The sphere is far smaller than the wavelength, and a value for a range is a mean over photon energy. The dip is the lowest clear local minimum from 390 to 750 nm, and its place is only rough.", "The lowest plasmon is taken as the first energy at which ε₁ rises through zero with an ε₂ under 2, or under 5 if that zero is sharp. The strongest peak of energy loss can lie far higher. Over 8 eV ε₁ often grazes zero, so the plasmon can be many eV wide, and another zero could have counted. Its energy hasn't been tested against measurement."], "values": {"unscreened_plasma_energy_of_free_electrons_eV": 6.87, "least_unscreened_plasma_energy_over_polarisations_eV": 6.39, "polarisation_of_plasmon_and_onset": "along b", "lowest_plasmon_eV": 11.23, "interband_onset_eV": null, "reflectance_percent": {"450 nm": 57, "550 nm": 60, "633 nm": 59, "650 nm": 59}, "permittivity_at_633_nm": {"ε1": -0.64, "ε2": 28}, "dip_in_reflectance": {"wavelength_nm": 420, "reflectance_percent": 55}, "interband_ε2": {"0.5 eV": 75, "0.75 eV": 42, "1 eV": 28, "1.25 eV": 26, "1.5 eV": 27, "2 eV": 27, "3 eV": 23, "5 eV": 15}, "plasmonic_quality_−ε1/ε2_at_633_nm": 0.02, "colour_CIELAB": {"L*": 82, "a*": -2, "b*": 3, "C*": 3}, "sunlight_absorbed_by_an_opaque_piece_percent": 33, "daylight_through_a_10_nm_film_percent": 15, "width_of_hyperbolic_range_eV": 0.0, "absorption_of_a_small_sphere_in_water_um2_per_um3": {"400 to 700 nm": 10, "700 to 1350 nm": 4.2}, "mean_interband_ε2_from_800_to_2500_nm": 36}, "structure": {"cell": {"a": 4.345, "b": 6.146, "c": 13.024}, "sites": [["Ti", "2a", 0, 0, 0], ["V", "2d", 0.5, 0, 0.5], ["V", "4i", 0, 0, 0.3331], ["V", "4j", 0.5, 0, 0.1667], ["Mo", "4h", 0, 0.2449, 0.5], ["Mo", "8l", 0, 0.2525, 0.1688]], "relaxed_in": "r²SCAN", "starting_structure": "a calculated one from the Alexandria database"}, "ground_state": {"method": "r²SCAN", "program": "dft", "energy_above_hull_meV_per_atom": 27, "magnetic_order": "none"}, "notes_on_the_results": {"notes": ["The free electrons' plasma energy is 6.87 eV (6.4 along a, 7.5 along b and 6.7 along c). The plasmon is given for light polarised along b, where the crystal conducts best. That polarisation's ε₁ first rises through zero at 2.85 eV, but with an ε₂ of 22 that is too damped to count as a plasmon. The lowest zero that is sharp, or has little loss, is the plasmon at 11.23 eV.", "Up to 8 eV, the mean ε₂ of the transitions between bands has a local peak of 4.8 at 7.7 eV. For light polarised along b, the ε₂ of the transitions between bands is already over 1 at 0.3 eV, the lowest energy that is looked at, so no onset is given. A clear window, in which it stays under 1 just above the plasmon, is looked for only where the plasmon lies under 5 eV.", "The absorption of a small sphere of it in water has no strong, clear peak between 0.5 and 5 eV, but rises to 25 μm² per μm³ by 5 eV. The sphere's plasmon needs ε₁ near −3.5 and a small ε₂.", "From 3.70 eV to 3.81 eV, ε₁ is negative for one polarisation and positive for another, and that is the widest of several such stretches. But to count as hyperbolic it has to be larger in size than ε₂ in both, and no such range is 0.05 eV wide. Within that stretch it comes nearest at 3.76 eV, where ε is 0.17 + 23i along a, −0.31 + 23i along b and 0.19 + 23i along c."]}, "run_times": {"this_property": ["r²SCAN single point with independent-particle optics (12 atoms, 360 k-points, 180-point k-mesh for the optics, 198 bands, k·p interpolation between the k-points): 2.7 min on 4 vCPUs (AMD EPYC)."]}}